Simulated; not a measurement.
{"formula": "CsInPo2", "space_group": "I4/mcm", "property": "effective masses", "method": {"name": "r²SCAN+rVV10 without spin–orbit coupling or phonons, as the bare bands' conductivity masses, averaged over each edge's carriers at 300 K", "program": "The DFT code and BoltzTraP2 26.3.1"}, "notes": ["A carrier's mass is the harmonic mean over directions.", "The distance to the next band is the least at one k-point, among the states within 0.1 eV of the edge.", "Spin–orbit coupling on its heavy atoms can change the masses markedly.", "Spin–orbit coupling splits a degenerate valence top, and can make the holes' density-of-states mass lighter.", "Coordinates of k are in the reciprocal axes of the conventional cell.", "The remaining notes are on the crystal's structure and ground state.", "Nearly all the compounds of Po from which the hull is built are copies of like elements' compounds, so a missing competing phase is likelier than usual.", "Without spin–orbit coupling, the gap in r²SCAN+rVV10 of a compound of Pb, Bi or Po can be far wider than the real one, as it is in PbTe and Bi₂Te₃.", "With spin–orbit coupling a gap in r²SCAN+rVV10 is usually too narrow, so it needn't be nearer the real one than the gap without."], "caution": "Some of these results are doubtful; see the notes after them.", "structure": {"cell": {"a": 9.282, "c": 7.63}, "sites": [["Cs", "4a", 0, 0, 0.25], ["In", "4b", 0, 0.5, 0.25], ["Po", "8h", 0.1688, 0.6688, 0]], "relaxed_in": "r²SCAN+rVV10", "starting_structure": "a guess, made by putting other elements into another crystal's structure, with its cell estimated from like compounds, by learned potentials and a fit to DFT's volumes"}, "values": {"electron_mass_mₑ": 0.28, "electron_masses_by_direction_mₑ": {"in the ab plane": 0.34, "along c": 0.2}, "electron_density_of_states_mass_mₑ": 0.49, "effective_density_of_conduction_states_at_300_K_per_cm3": 8.6e+18, "conduction_bottom_at": "zone-boundary point k = (1, 0, 0)", "distance_to_the_next_conduction_band_eV": 1.08, "hole_mass_mₑ": 0.86, "hole_masses_by_direction_mₑ": {"in the ab plane": 0.84, "along c": 0.9}, "hole_density_of_states_mass_mₑ": 1.7, "effective_density_of_valence_states_at_300_K_per_cm3": 5.4e+19, "valence_top_at": "Γ", "distance_to_the_next_valence_band_eV": 0.0}, "ground_state": {"method": "r²SCAN+rVV10", "program": "dft", "energy_above_hull_meV_per_atom": 0, "magnetic_order": "none"}, "notes_on_the_results": {"notes": ["Two bands meet at the valence top, to within 5 meV."], "on_the_method": {"known_error": "Spin–orbit coupling takes much of this crystal's gap, so these masses can be far off, which our tests don't cover."}}, "run_times": {"this_property": ["r²SCAN+rVV10 single point with band energies (8 atoms, 3×3×3 k-mesh, bands at 27 k-points): 14 s on 4 vCPUs (AMD EPYC).", "r²SCAN+rVV10 single point with band energies, 5 runs (8 atoms, 3×3×3 k-mesh): from 16 s (bands at 153 k-points) to 32 s (bands at 255 k-points) on 16 vCPUs (AMD EPYC), summing to 1.9 min.", "BoltzTraP2, band interpolation and Boltzmann transport (8 atoms, 4 bands, 603 irreducible k-points): 12 s on 4 vCPUs (AMD EPYC).", "Together these used 32 vCPU-minutes."]}}